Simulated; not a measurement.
{"material": "amorphous SiO₂/largely crystalline HfO₂ with an oxide layer of 50% Gd and 50% Sm", "family": "dipole layers between amorphous silica and largely crystalline hafnia", "design": {"dopant": "Sm", "codopant": "Gd", "share": 50}, "added_cations_1e14_per_cm2": {"Gd": 3.63, "Sm": 3.63}, "method": "Learned potentials made this structure. NEP89 quenched the two films, and PET-MAD relaxed them, and then, with every mass set to 25 u, melted the middle of the stack at 5000 K, held it at 3200 K for 4.5 ps, cooled it to 1400 K in 9 ps and then to 100 K, and relaxed it. r²SCAN in VASP at 420 eV (PAW, Γ point, dipole correction) then relaxed it for up to 12 steps, towards 0.12 eV/Å. Atoms tagged 0 stayed where the potentials put them, and those tagged 2 moved as one body. A threshold shift is the vacuum step of a blank, which is the same stack with a layer of HfO₂, less this stack's. The learned potential is poor for open 4f shells, so it melted Y in place of Gd, and only the DFT relaxation tells the two apart. There Gd is trivalent, with its 4f electrons held in the core, so their levels are left out of the gap. The learned potential is poor for open 4f shells, so it melted Y in place of Sm, and only the DFT relaxation tells the two apart. There Sm is trivalent, with its 4f electrons held in the core, so their levels are left out of the gap. Our DFT code has no PAW file of Eu, Gd or Yb with 4f in the core, so VASP calculated these cells. The undoped ones are our DFT code's.", "check_against_measurements": "This method missed its check: for six elements, differences between mean shifts were 0.32 V off, where 0.25 was allowed and predicting no change gives 0.44. That supports a large change's direction, and not its size. The other quantities are unchecked. Measured with Gd alone, in other stacks: about −0.35 V from a cap of unknown dose, though +0.11 V without the gate's silicon overlayer (Caraveo-Frescas et al., Applied Physics Letters, 2012). No measured shift was compared for Sm.", "limits": "There is no silicon channel, gate metal or fixed charge, and the layer was put at the interface by hand. The potentials have no explicit long-range electrostatics. PET-MAD's energies favour large dipoles more than r²SCAN's do, so it probably exaggerates differences between layers. The slab's free faces can set its gap. The melt's height is fixed by an assumed volume for each oxide, which the added thickness mostly repeats.", "note": "This is one small glass. Its step scatters from glass to glass by 0.6 to 1.2 V, depending on the layer, so only the mean of many is a prediction. A state's shares are of its weight inside VASP's PAW spheres, and another division would give other shares.", "caution": "Some of these results are doubtful; see the notes after them.", "zero_of_the_shifts": "The blank only adds HfO₂ to HfO₂, which should shift nothing, yet its vacuum step lies 0.26 ± 0.05 V from that of the stack with no layer, for an unknown cause. So the zero of these shifts is unsure by about that much, and those from the blank were mostly more negative than the measured ones.", "threshold_shift_of_all_cells_V": {"mean": -0.564, "standard_error": 0.083, "cells": 127, "mean_from_the_stack_with_no_layer": -0.296}, "r2SCAN": {"vacuum_step_hafnia_less_silica_eV": 0.12, "slab_gap_eV": 3.039, "highest_filled_state_shares": {"Si": 0.0, "O": 0.93, "Hf": 0.06, "Sm": 0.0, "Gd": 0.0}, "lowest_empty_state_shares": {"Si": 0.18, "O": 0.37, "Hf": 0.18, "Sm": 0.2, "Gd": 0.08}, "threshold_shift_V": -1.281, "largest_force_left_eV_per_angstrom": 0.346, "dopants": {"Gd": {"effective_coordination_number": 4.92, "oxygen_bond_angstrom": 2.271, "share_of_its_oxygens_on_Si": 0.68, "share_of_its_oxygens_on_Hf": 0.47}, "Sm": {"effective_coordination_number": 5.49, "oxygen_bond_angstrom": 2.339, "share_of_its_oxygens_on_Si": 0.13, "share_of_its_oxygens_on_Hf": 0.91}}, "Si_O_Si_bridges": 40, "oxygens_on_one_Si": 15, "O_O_bonds": 0}, "structure_from_the_learned_potentials": {"cell_angstrom": [10.5, 10.5, 30.0], "elements": "Si Si O O Si O Si O Si Si O O O O O O Si O O Si O O Si O O O O O Si O O O O Si O O Si Si O O Si O Si Si O O Si Si O O O O O O Si O O O O O O O Si O O Si O Si Si O O Si O O O O O O Hf O Hf O O O Hf O O O O O O O Hf O O Hf O O O Hf O Hf Hf Hf Hf O Hf O Hf Hf O Hf O O O O O Hf O O Hf Hf O O Hf Hf O O O O O O O O O Hf Hf O O O Hf O Hf Hf O Sm O Sm O Gd Sm O O O O O O Gd Sm O O Gd O Gd", "tags": "01010000111000011101111001001111111001100001110001010110001110011110111022211112211121111122122211112122122121122121211221212111121112221121111211111111111111111111", "positions_angstrom": [[4.026, 0.804, 6.314], [9.034, 2.366, 15.152], [7.85, 9.579, 5.468], [4.35, 9.943, 11.148], [6.425, 9.243, 6.226], [7.815, 1.216, 8.682], [9.622, 6.257, 6.143], [5.628, 2.714, 8.961], [4.471, 8.346, 11.012], [2.22, 3.907, 11.526], [1.455, 7.552, 12.794], [0.784, 2.546, 5.623], [5.471, 4.987, 5.674], [0.204, 5.222, 5.443], [9.85, 6.064, 7.762], [5.753, 8.063, 10.03], [6.916, 2.08, 9.758], [1.51, 0.171, 10.012], [6.724, 6.075, 7.735], [6.324, 6.671, 9.256], [10.272, 4.643, 9.912], [3.355, 4.278, 10.297], [0.458, 6.53, 12.003], [9.876, 7.841, 5.796], [8.093, 5.905, 5.634], [3.232, 7.548, 10.314], [2.8, 4.302, 5.562], [1.184, 4.244, 7.636], [8.587, 7.87, 10.756], [7.648, 3.258, 10.507], [1.899, 6.093, 8.965], [2.842, 2.196, 9.029], [10.498, 1.827, 15.739], [4.062, 3.244, 8.98], [7.751, 6.627, 10.05], [3.598, 0.368, 7.847], [8.024, 10.09, 8.591], [3.315, 6.04, 9.711], [2.824, 3.609, 12.975], [4.524, 2.376, 6.158], [1.084, 0.961, 5.926], [5.212, 10.276, 5.842], [9.383, 9.387, 6.038], [2.93, 7.583, 13.492], [9.811, 5.759, 12.863], [4.399, 1.803, 12.264], [1.238, 4.073, 6.024], [2.177, 0.593, 8.636], [4.113, 4.438, 7.815], [3.172, 1.45, 14.707], [6.049, 7.687, 5.827], [4.948, 5.833, 9.574], [2.629, 0.649, 5.445], [8.362, 9.288, 9.967], [3.797, 2.46, 13.622], [6.734, 9.429, 7.828], [9.28, 9.691, 7.643], [1.032, 0.646, 7.514], [8.047, 1.066, 15.389], [1.579, 5.381, 11.598], [4.269, 7.769, 12.543], [10.432, 10.447, 5.345], [4.257, 4.004, 6.257], [7.585, 6.601, 17.236], [6.143, 0.009, 13.19], [0.87, 1.025, 11.287], [1.209, 2.705, 11.156], [0.467, 5.274, 8.656], [5.32, 0.505, 11.934], [10.171, 7.402, 10.853], [1.579, 0.498, 12.577], [6.55, 6.152, 6.141], [5.523, 9.772, 23.843], [7.988, 8.352, 22.501], [2.973, 9.895, 23.957], [9.002, 2.53, 13.535], [9.97, 7.062, 18.504], [0.081, 1.087, 21.861], [6.184, 1.555, 19.781], [10.496, 9.923, 24.0], [9.824, 1.349, 23.647], [3.242, 6.242, 14.341], [5.19, 4.417, 16.928], [7.333, 10.397, 20.359], [9.592, 4.686, 23.514], [7.783, 8.636, 15.217], [8.544, 3.661, 15.999], [10.101, 0.98, 18.535], [8.076, 2.335, 20.346], [0.115, 4.705, 21.802], [3.084, 6.553, 23.884], [8.013, 4.501, 22.33], [3.016, 1.165, 19.795], [0.588, 3.012, 23.793], [8.457, 6.378, 23.974], [6.744, 9.957, 22.274], [1.561, 6.68, 20.182], [10.235, 4.279, 18.541], [5.462, 5.027, 21.886], [1.162, 5.743, 18.558], [5.552, 1.296, 22.038], [4.502, 8.326, 19.798], [4.228, 8.235, 23.395], [1.918, 3.008, 22.268], [9.295, 0.666, 20.255], [2.74, 8.262, 21.981], [1.629, 9.958, 22.35], [6.163, 8.221, 18.792], [4.28, 1.049, 23.648], [8.302, 7.865, 19.174], [4.29, 6.356, 19.546], [9.65, 8.028, 23.552], [0.397, 6.438, 23.856], [5.418, 8.327, 21.663], [2.818, 4.8, 22.04], [8.1, 9.317, 17.624], [5.805, 1.739, 24.655], [4.522, 4.542, 18.953], [4.485, 2.753, 19.919], [8.675, 2.958, 24.356], [6.954, 6.327, 22.457], [4.806, 5.257, 15.115], [8.063, 0.868, 22.926], [6.801, 4.347, 18.939], [4.347, 4.936, 23.549], [9.187, 10.035, 16.109], [0.333, 8.239, 22.066], [1.749, 10.154, 20.295], [7.864, 6.485, 20.562], [3.504, 3.013, 23.718], [4.697, 0.011, 19.865], [2.637, 4.354, 18.176], [4.895, 9.612, 16.403], [5.576, 6.765, 23.831], [2.758, 1.144, 22.126], [1.711, 6.462, 22.286], [7.222, 4.705, 17.062], [9.55, 9.197, 19.981], [6.036, 4.291, 24.335], [1.67, 2.616, 20.224], [3.24, 8.111, 16.495], [6.201, 1.661, 17.86], [6.455, 8.364, 16.748], [6.865, 2.806, 23.416], [9.838, 9.874, 14.168], [8.236, 6.936, 13.992], [4.865, 6.991, 16.352], [0.875, 8.862, 18.712], [6.459, 0.95, 10.841], [8.313, 0.213, 12.917], [8.752, 4.451, 20.202], [1.775, 6.944, 17.083], [3.134, 8.806, 18.359], [6.656, 5.628, 14.701], [4.845, 3.296, 14.534], [2.84, 1.37, 17.8], [2.784, 8.794, 14.592], [9.43, 3.515, 11.533], [0.897, 2.547, 17.841], [9.758, 1.134, 11.302], [0.607, 9.602, 16.595], [1.376, 0.102, 14.627], [8.08, 8.204, 12.261], [4.667, 1.256, 16.482]]}, "structure_after_r2SCAN": {"cell_angstrom": [10.5, 10.5, 30.0], "elements": "Si Si O O Si O Si O Si Si O O O O O O Si O O Si O O Si O O O O O Si O O O O Si O O Si Si O O Si O Si Si O O Si Si O O O O O O Si O O O O O O O Si O O Si O Si Si O O Si O O O O O O Hf O Hf O O O Hf O O O O O O O Hf O O Hf O O O Hf O Hf Hf Hf Hf O Hf O Hf Hf O Hf O O O O O Hf O O Hf Hf O O Hf Hf O O O O O O O O O Hf Hf O O O Hf O Hf Hf O Sm O Sm O Gd Sm O O O O O O Gd Sm O O Gd O Gd", "tags": "01010000111000011101111001001111111001100001110001010110001110011110111022211112211121111122122211112122122121122121211221212111121112221121111211111111111111111111", "positions_angstrom": [[4.026, 0.804, 6.314], [9.426, 2.382, 15.165], [7.85, 9.579, 5.468], [4.408, 9.872, 11.297], [6.425, 9.243, 6.226], [7.815, 1.216, 8.682], [9.622, 6.257, 6.143], [5.628, 2.714, 8.961], [4.538, 8.305, 10.986], [2.287, 3.894, 11.5], [1.684, 7.51, 12.855], [0.784, 2.546, 5.623], [5.471, 4.987, 5.674], [0.204, 5.222, 5.443], [9.85, 6.064, 7.762], [5.8, 8.081, 9.978], [6.899, 2.052, 9.764], [1.524, 0.174, 10.012], [6.724, 6.075, 7.735], [6.363, 6.658, 9.279], [10.323, 4.693, 9.956], [3.416, 4.226, 10.271], [0.653, 6.556, 11.983], [9.876, 7.841, 5.796], [8.093, 5.905, 5.634], [3.265, 7.597, 10.251], [2.8, 4.302, 5.562], [1.184, 4.244, 7.636], [8.681, 7.878, 10.792], [7.645, 3.192, 10.556], [1.923, 6.084, 8.935], [2.829, 2.2, 8.993], [10.84, 1.718, 15.727], [4.068, 3.238, 8.973], [7.798, 6.641, 10.092], [3.598, 0.368, 7.847], [8.024, 10.09, 8.591], [3.314, 6.042, 9.744], [2.865, 3.606, 12.96], [4.524, 2.376, 6.158], [1.084, 0.961, 5.926], [5.212, 10.276, 5.842], [9.383, 9.387, 6.038], [3.187, 7.464, 13.522], [10.077, 5.735, 12.867], [4.444, 1.806, 12.202], [1.238, 4.073, 6.024], [2.177, 0.593, 8.636], [4.113, 4.438, 7.815], [3.432, 1.586, 14.77], [6.049, 7.687, 5.827], [4.973, 5.833, 9.624], [2.629, 0.649, 5.445], [8.399, 9.257, 9.948], [3.945, 2.53, 13.565], [6.734, 9.429, 7.828], [9.28, 9.691, 7.643], [1.032, 0.646, 7.514], [8.387, 1.129, 15.423], [1.816, 5.457, 11.489], [4.439, 7.564, 12.456], [10.432, 10.447, 5.345], [4.257, 4.004, 6.257], [8.203, 6.672, 16.575], [6.225, 0.144, 13.262], [0.934, 1.026, 11.315], [1.238, 2.718, 11.142], [0.467, 5.274, 8.656], [5.388, 0.504, 11.959], [10.293, 7.432, 10.88], [1.775, 0.549, 12.545], [6.55, 6.152, 6.141], [6.176, 9.764, 23.839], [8.642, 8.345, 22.496], [3.626, 9.888, 23.952], [9.356, 2.598, 13.588], [10.36, 7.012, 18.746], [0.728, 1.126, 21.856], [6.758, 1.47, 19.787], [11.149, 9.916, 23.995], [10.478, 1.341, 23.642], [3.54, 6.168, 14.423], [5.65, 4.283, 16.806], [7.987, 10.33, 20.33], [10.245, 4.679, 23.509], [8.011, 8.983, 15.136], [9.083, 3.695, 16.043], [10.583, 1.017, 18.525], [8.577, 2.361, 20.318], [0.787, 4.724, 21.811], [3.738, 6.545, 23.88], [8.666, 4.493, 22.325], [3.66, 1.172, 19.809], [1.241, 3.004, 23.788], [9.111, 6.371, 23.97], [7.398, 9.949, 22.269], [2.207, 6.691, 20.163], [10.924, 4.278, 18.498], [6.121, 5.005, 21.891], [1.769, 5.739, 18.566], [6.206, 1.289, 22.033], [5.097, 8.274, 19.836], [4.881, 8.228, 23.39], [2.571, 3.0, 22.263], [9.891, 0.784, 20.301], [3.394, 8.254, 21.976], [2.282, 9.951, 22.346], [6.778, 8.192, 18.799], [4.933, 1.041, 23.643], [8.866, 8.105, 19.436], [4.951, 6.326, 19.552], [10.303, 8.02, 23.547], [1.051, 6.431, 23.851], [6.072, 8.342, 21.662], [3.471, 4.793, 22.035], [8.758, 9.19, 17.632], [6.458, 1.732, 24.65], [5.16, 4.529, 18.91], [5.15, 2.758, 19.905], [9.328, 2.951, 24.351], [7.607, 6.32, 22.452], [5.18, 5.205, 15.08], [8.717, 0.861, 22.921], [7.34, 4.591, 18.7], [5.0, 4.928, 23.544], [9.696, 10.203, 16.197], [1.002, 8.222, 22.08], [2.43, 10.158, 20.308], [8.337, 6.56, 20.577], [4.157, 3.005, 23.713], [5.316, -0.035, 19.907], [3.259, 4.422, 18.169], [5.378, 9.575, 16.394], [6.229, 6.757, 23.826], [3.411, 1.136, 22.121], [2.364, 6.455, 22.281], [7.662, 4.809, 16.782], [10.229, 9.333, 20.149], [6.689, 4.284, 24.33], [2.321, 2.603, 20.219], [3.826, 8.087, 16.496], [6.755, 1.573, 17.867], [7.003, 8.396, 16.775], [7.518, 2.798, 23.411], [10.223, 9.788, 14.298], [8.667, 6.984, 14.261], [5.419, 6.948, 16.329], [1.462, 8.839, 18.738], [6.427, 0.865, 10.763], [8.465, 0.035, 13.163], [9.306, 4.576, 20.075], [2.26, 7.017, 17.116], [3.787, 8.734, 18.364], [7.041, 5.439, 14.637], [5.114, 3.396, 14.265], [3.519, 1.336, 17.82], [3.209, 8.706, 14.591], [9.455, 3.512, 11.571], [1.519, 2.511, 17.732], [9.829, 1.059, 11.411], [1.107, 9.701, 16.628], [1.815, 0.012, 14.582], [8.268, 8.219, 12.328], [5.266, 1.253, 16.376]]}, "notes_on_the_results": {"known_limit": "Where our DFT code holds a lanthanide's 4f shell in the core, it uses pslibrary's PAW files with an added f projector. That projector was set by agreement with VASP, so a repeat in VASP isn't wholly independent. "}, "run_times": ["melt and quench of 2 cells with the learned potential PET-MAD, 64 runs (164 atoms): 3,923 to 6,856 s each on 4 vCPUs (AMD EPYC).", "r²SCAN relaxation in VASP, 127 runs (164 atoms): 1,276 to 7,498 s each on 16 vCPUs (AMD EPYC, Intel Xeon).", "HSE06 single point in VASP, 4 runs (164 atoms): 1,474 to 2,266 s each on 16 vCPUs (AMD EPYC)."]}